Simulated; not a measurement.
{"material": "amorphous Ge₁₃Se₄₉Te₃₈", "family": "infrared chalcogenide glasses", "design": {"base": "Se", "second": "Ge", "second_percent": 13, "third": "Te", "third_percent": 38, "fourth": null, "fourth_percent": 0}, "nominal_atomic_percent": {"Ge": 13.0, "Se": 49.0, "Te": 38.0}, "method": "One cell of this glass, which learned potentials quenched from the melt and DFT then relaxed. One cell's values scatter about the glass's. The melts were cooled under a load, which was chosen to bring six trial glasses near their measured densities. So fast a quench leaves more disorder than a real glass has, and the composition may really crystallise or unmix. VASP then calculated the cells in r²SCAN+rVV10 at one k-point, without spin. A cell counts as relaxed if no force is over 0.15 eV/Å. A learned potential proposes how the ions follow a strain or a field, and directions in which it slides are pinned. That can leave one cell's modulus a fifth too high. The moduli are Voigt's averages, an upper bound. Neighbours are counted within 0.4 Å of the sum of their covalent radii but not across four-membered rings, and their means are over the atoms. The mean bond length averages each kind of bond's median. The formation energy is from the elements' crystals and molecules, whose runs had their own cutoff and k-meshes, with no correction. The electrons' responses are plain r²SCAN's. The spectrum is of independent electrons on a finer mesh, with the empty bands raised by HSE06's shift. Tauc's line is fitted where α is 100,000 to 400,000 per cm. The index is at 1550 nm, from that spectrum alone. The index leaves out the defects' absorption, below the Tauc gap or under 0.25 eV in r²SCAN. A nearly gapless cell's index can be a fifth from the others'.", "check_against_measurements": {"summary": "Against measurements on chalcogenide films and glasses, this method's mean error, and its root-mean-square error in a change, were: density 3% low and 4% (32 cases, and 1 with no value); Young's modulus 14% low and 20% (32 cases); index 7% high and 11% (18 cases); dielectric constant κ 4% high and 24% (8 cases, and 2 with no value); Tauc gap 22% low and 29% (27 cases). Over amorphous materials of all sorts, they were 1% high and 2% for 50 bond lengths, and 1% high and 13% for 53 coordination numbers. Between like materials the Tauc gap did no better than predicting no change. There were too few cases to judge dielectric constant κ. No formation energy or thermal conductivity was compared.", "properties": {"density": {"bar": "met", "least_change_taken_as_resolved": "10%"}, "Young's modulus": {"bar": "missed, with an error in a change of 20%, against a bar of 13% and 44% for predicting no change", "least_change_taken_as_resolved": "22%"}, "refractive index": {"bar": "missed, with an error in a change of 11%, against a bar of 3.5% and 22% for predicting no change", "least_change_taken_as_resolved": "13%"}, "mean bond length": {"bar": "missed, with an error in a change of 2.7% among films, against a bar of 2% and 22% for predicting no change", "least_change_taken_as_resolved": "4%"}, "mean coordination number": {"bar": "missed, with an error in a change of 13% (15% among films), against a bar of 10% and 69% for predicting no change", "least_change_taken_as_resolved": "17%"}}, "failed": {"Tauc gap, between like materials": "an error in a change of 29%, against a bar of 9% and 24% for predicting no change"}}, "atoms_in_the_cell": {"Ge": 13, "Se": 49, "Te": 38}, "density_g_per_cm3": 4.865, "youngs_modulus_gpa": 14.858, "mean_coordination": 2.26, "mean_bond_length_angstrom": 2.522, "formation_energy_ev_per_atom": -0.018, "refractive_index": 3.263, "tauc_gap_ev": 1.067, "bulk_modulus_gpa": 12.195, "shear_modulus_gpa": 5.728, "hse06_gap_between_levels_at_gamma_ev": 0.329, "failures": ["It gave no response to a field. Its gap in r²SCAN is under 0.25 eV, which is too narrow for a finite field."], "structure_from_the_learned_potential": {"cubic_cell_side_angstrom": 14.855, "positions_angstrom": {"Ge": [[11.278, 3.674, 3.495], [13.429, 0.898, 3.223], [11.152, 4.373, 6.506], [7.357, 6.76, 4.883], [1.315, 10.309, 4.325], [8.452, 9.993, 5.668], [14.108, 2.627, 13.155], [11.196, 8.111, 0.543], [0.462, 14.007, 4.828], [3.649, 12.496, 5.588], [2.471, 5.08, 6.815], [9.982, 5.255, 0.478], [2.253, 0.979, 13.61]], "Se": [[11.329, 2.112, 9.862], [11.975, 2.474, 14.133], [14.29, 0.779, 11.68], [9.328, 8.058, 4.654], [10.718, 2.314, 5.371], [5.72, 8.02, 6.102], [5.4, 12.916, 7.116], [9.269, 4.333, 13.257], [8.912, 14.189, 7.861], [4.389, 5.01, 8.249], [13.396, 3.176, 2.571], [11.438, 7.849, 7.492], [1.682, 6.253, 1.276], [6.416, 6.173, 2.798], [7.195, 9.179, 7.535], [14.375, 11.833, 4.543], [1.768, 13.591, 14.154], [1.354, 2.983, 6.736], [0.896, 2.452, 0.013], [2.899, 10.277, 6.049], [11.264, 9.233, 13.269], [0.734, 0.073, 2.656], [7.819, 4.613, 5.801], [2.205, 14.202, 6.38], [10.251, 11.389, 6.31], [12.262, 5.964, 0.485], [7.438, 10.236, 11.83], [13.059, 4.241, 7.876], [2.015, 7.301, 11.614], [2.527, 10.687, 2.278], [1.801, 1.419, 11.287], [5.298, 2.892, 4.961], [9.381, 3.6, 2.084], [12.155, 9.607, 2.105], [9.201, 5.122, 7.659], [3.742, 7.183, 0.543], [14.393, 4.236, 5.886], [11.658, 5.737, 4.614], [8.103, 0.109, 0.21], [8.985, 7.387, 0.949], [3.461, 5.623, 4.675], [13.521, 0.471, 5.595], [14.313, 4.682, 11.962], [0.25, 8.193, 4.275], [8.248, 0.914, 11.341], [0.675, 11.241, 8.872], [7.026, 11.209, 4.213], [4.514, 1.429, 13.994], [3.91, 1.557, 3.649]], "Te": [[8.964, 11.644, 2.572], [7.059, 6.283, 10.419], [11.32, 14.488, 2.427], [11.299, 6.001, 10.686], [12.726, 8.123, 9.736], [6.156, 14.575, 10.543], [5.082, 9.31, 11.74], [8.094, 10.614, 0.221], [11.982, 13.239, 8.701], [2.532, 12.188, 10.378], [13.86, 12.101, 12.334], [5.721, 6.099, 12.827], [3.88, 12.795, 2.97], [1.993, 4.729, 11.488], [14.501, 8.525, 1.797], [11.368, 0.243, 13.001], [7.584, 12.985, 13.596], [4.513, 2.458, 8.281], [2.446, 4.25, 2.791], [4.36, 13.102, 13.781], [6.719, 1.061, 6.067], [0.712, 6.819, 7.704], [6.894, 3.811, 13.933], [4.719, 2.191, 11.081], [4.907, 8.298, 2.485], [14.595, 13.634, 8.862], [9.077, 1.74, 9.056], [4.763, 11.294, 9.072], [5.934, 0.777, 1.773], [11.15, 12.213, 11.231], [2.507, 8.193, 9.232], [9.172, 7.863, 11.205], [8.308, 12.439, 9.666], [13.788, 9.388, 12.958], [12.28, 9.782, 6.154], [12.38, 13.365, 0.126], [7.979, 0.388, 3.713], [3.931, 10.36, 14.03]]}}, "structure_relaxed_by_dft": {"cubic_cell_side_angstrom": 14.885, "positions_angstrom": {"Ge": [[11.382, 3.863, 3.416], [13.596, 1.068, 3.241], [11.147, 4.624, 6.443], [7.278, 7.05, 4.757], [1.165, 10.406, 4.184], [8.661, 10.248, 5.598], [14.095, 2.381, 13.387], [11.157, 8.147, 0.401], [0.518, 14.073, 4.791], [3.697, 12.352, 5.395], [2.295, 5.212, 7.293], [10.018, 5.273, 0.334], [2.291, 0.757, 13.62]], "Se": [[11.222, 2.162, 10.198], [12.038, 2.314, 14.565], [13.91, 0.473, 11.998], [9.274, 8.311, 4.381], [10.878, 2.513, 5.321], [5.793, 8.363, 6.099], [5.542, 12.667, 6.84], [9.346, 4.201, 13.192], [8.975, 14.387, 7.69], [4.214, 5.106, 8.746], [13.549, 3.354, 2.544], [11.297, 7.927, 7.44], [1.372, 5.658, 1.856], [6.154, 6.371, 2.795], [7.45, 9.329, 7.462], [14.292, 11.967, 4.503], [1.764, 13.409, 14.219], [1.32, 3.051, 7.066], [1.046, 2.322, 14.885], [2.714, 10.265, 5.939], [11.324, 9.283, 13.187], [0.815, 0.137, 2.626], [7.733, 4.865, 5.638], [2.416, 14.202, 6.186], [10.557, 11.49, 6.402], [12.292, 6.04, 0.391], [7.36, 10.263, 11.966], [12.958, 4.36, 7.945], [1.953, 7.116, 12.098], [2.275, 10.829, 2.091], [2.011, 1.231, 11.275], [5.202, 2.764, 4.598], [9.445, 3.705, 2.048], [12.127, 9.625, 2.004], [9.112, 5.3, 7.502], [3.106, 6.909, 0.789], [14.446, 4.274, 6.037], [11.754, 5.925, 4.538], [8.885, 0.178, 14.666], [8.926, 7.386, 0.64], [3.267, 5.922, 5.213], [13.717, 0.622, 5.625], [14.138, 4.36, 12.051], [0.249, 8.258, 3.983], [7.844, 1.06, 11.103], [0.7, 11.342, 8.94], [7.429, 11.808, 4.257], [4.574, 0.967, 14.068], [4.435, 0.879, 3.39]], "Te": [[9.25, 11.809, 2.447], [6.86, 6.248, 10.447], [11.498, 14.562, 2.538], [11.196, 5.965, 10.681], [12.486, 8.18, 9.719], [6.172, 14.219, 10.266], [5.087, 9.281, 11.66], [8.036, 10.761, 0.226], [12.169, 13.512, 8.683], [2.74, 12.25, 10.183], [14.026, 12.176, 12.463], [5.716, 6.026, 12.954], [4.136, 12.507, 2.79], [1.786, 4.627, 11.641], [14.478, 8.774, 1.525], [11.358, 0.188, 13.217], [7.799, 13.106, 13.505], [4.476, 2.582, 8.436], [2.544, 4.169, 3.523], [4.313, 12.835, 13.992], [6.723, 1.278, 6.091], [0.446, 6.868, 8.194], [6.964, 3.73, 13.902], [4.538, 1.9, 11.17], [4.366, 8.304, 2.487], [14.818, 13.805, 8.675], [9.143, 1.888, 9.005], [4.82, 11.097, 8.825], [6.492, 0.247, 1.975], [11.514, 12.359, 11.208], [2.186, 8.259, 9.715], [9.051, 7.792, 11.028], [8.421, 12.63, 9.484], [13.861, 9.358, 12.916], [12.468, 9.794, 6.225], [12.467, 13.272, 0.315], [8.37, 0.787, 3.98], [3.596, 10.069, 13.819]]}}, "run_times": ["melt and quench on a learned NEP in LAMMPS, and an anneal on PET-MAD-S 1.6, 6 runs (100 atoms): 758 to 1,126 s each on 4 vCPUs (AMD EPYC, Intel Xeon).", "r²SCAN+rVV10 relaxation in VASP, 6 runs (100 atoms): 1,213 to 1,993 s each on 16 vCPUs (AMD EPYC).", "r²SCAN response to a field in VASP, with no result, 3 runs: 110 to 241 s each on 16 vCPUs (AMD EPYC).", "r²SCAN+rVV10 elastic constants in VASP, 6 runs (100 atoms): 1,121 to 2,832 s each on 16 vCPUs (AMD EPYC, Intel Xeon).", "HSE06 levels in VASP, 4 runs (100 atoms): 208 to 299 s each on 16 vCPUs (AMD EPYC, Intel Xeon).", "r²SCAN optical spectrum in VASP, 4 runs (100 atoms): 429 to 1,110 s each on 16 vCPUs (AMD EPYC).", "r²SCAN response to a field in VASP (100 atoms): 2,873 s on 16 vCPUs (Intel Xeon).", "r²SCAN+rVV10 force constants in VASP (100 atoms): 1,300 s on 16 vCPUs (AMD EPYC)."]}